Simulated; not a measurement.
{"property": "capture of carriers at a defect's level", "host": "diamond", "formula": "C", "space_group": "Fd-3m", "defect": "O on a site of C next to Sn on a site of C", "symbol": "O_C–Sn_C", "level": "(+2/+1)", "series": ["Capture at the levels of O_C–Sn_C in diamond", "Capture at the (+2/+1) level of O_C in diamond, alone and with a neighbouring defect", "Capture at the (+2/+1) level of Sn_C in diamond, alone and with a neighbouring defect"], "method": "Every value is calculated by DFT, and not measured, in our plane-wave PAW DFT code. Each is under its method's name: the screened hybrid HSE06; DD-r²SCAN, which is r²SCAN with a share of 1/ε∞ = 0.173 of unscreened exact exchange; the middle-range hybrid HISS; or plain r²SCAN, whose gap is too narrow. The cell has 216 sites, on r²SCAN's lattice, with a shifted 2×2×2 k-mesh and smooth cutoffs centred on 510 eV (HSE06 and HISS) and 540 eV (DD-r²SCAN and r²SCAN). Each charge's start came from a search of many sites, shapes and spins in r²SCAN and HSE06, on an earlier build, or from further HSE06 relaxations that bettered it. HSE06 relaxed those starts. To find two states that a downhill path joins, one charge's structure is then given the other charge and relaxed. Each method relaxed both states at those spins, and followed each along the line through the minima, with closed shells kept unpolarised. Lower electronic states were searched for at both minima's structures, and not at the other points. The points take a looser SCF tolerance than the default, which moved a test's energy by under 0.2 meV. Where the carrier leaves its orbital on the defect, the difference of the two curves is extended as a straight line. Levels have Kumagai and Oba's correction (Phys. Rev. B 89, 195205), and count from that method's own band edges. Cross-sections follow Alkauskas, Yan and Van de Walle (Phys. Rev. B 90, 075202), on each method's anharmonic curves. All take HSE06's electron–phonon coupling with the bands within 26 meV of the edge, uncorrected for the cell's charge, and a point charge's Sommerfeld factor at HSE06's harmonic mean mass. That analysis is by our own code. There is no spin–orbit coupling, dispersion term, vibrational entropy or narrowing of the gap by vibrations.", "lab_check": {"result": "This kind missed most of the marks that were set before it was compared with measurements. Only its levels passed. The figures are HSE06's, mostly for Si, Ge and GaN, and no gate oxide or silicon nitride was checked.", "levels": "Passed in HSE06 and DD-r²SCAN, and missed in the other two. 55 of 57 were found, and missed by 0.13 eV on average (10% of the gap), and by up to 0.67. DD-r²SCAN's missed by 0.13, HISS's by 0.18 and r²SCAN's by 0.28. Differences within a host missed by 0.14 eV, which is 90% of their mean size, though those over 0.2 eV had the right sign in 93% of pairs. The only three in oxides (Ga₂O₃ and ZnO) were all about 0.4 eV too shallow (34 to 71% of their depth). HSE06's gaps of GaN and AlN are 8% too narrow, and the other hybrids' 5 to 16% too wide. Oxides' gaps may be further off.", "relaxation_energies": "Missed. 20 were too large by 0.17 eV on average (53% of the measured mean), as an offset and not a factor, and the other hybrids' were larger still. In GaN about 0.07 eV of that comes from how the measured ones are defined. Changes within a host were good to 28%, and those over 0.1 eV had the right sign in 96% of pairs. Ten phonon energies were 37% too low, largely as they leave out the ions beyond the cell.", "light": "Missed. All 16 energies were too low, by 0.45 eV on average (17%; DD-r²SCAN's missed by 12% and HISS's by 11%) and by up to 1.3 in ZnO, though changes over 0.2 eV within a host all had the right sign. Ten widths in GaN were within 11% on average, but their order was unreliable.", "cross_sections": "Missed badly. 30 of 44 got a value. The 16 that release under three times their relaxation energy were off by a median factor of 10, and by up to 10⁵. The other 14 were off by a median factor of about 6,000, and by up to 10¹⁰ or more, nearly all too low, as were all 7 at attractive centres.", "barriers": "Missed. The cross-sections' own had a value for only 11, which missed by 0.02 eV on average, or as much as their size. Of the 16 classical barriers on the curves, 8 were under 0.1 eV, and the rest were 0.12 to 2.3 eV. So a high barrier or a small cross-section here doesn't show that the real capture is slow."}, "known_error": "A random sample, of 69 levels of 25 defects, was repeated in HSE06 in a cell about twice as large, at one k-point. In gaps over 2 eV the levels moved by 0.3% of the gap on average, the relaxation energies by 1.5% of their mean and the barriers by 5% of theirs. In narrower gaps those were 1.3%, 7% and 27%, the last mostly in a few cases. Cross-sections typically moved under twofold, but at worst by over 10⁵ (in Ge). By the later, fuller set of those repeats, about one in nine distances between the minima, and one in seven Huang–Rhys factors, moved by 10% or more. Searching 26 crossings in all coordinates changed their barriers by about 20% of their mean, and lowered 5 by over 0.1 eV. In a small cell, VASP's HSE06 repeated 172 sums of the two relaxation energies to 0.3% of their mean in the wider gaps, and to 0.5% in the narrower. In one more it ended in another electronic state, and was 55% higher. A barrier that rests on an extended curve is rough. Searching 61 defects again, with three times the random moves, found a lower state at 7 of their 183 stable charges (4%).", "definitions": "Q is the mass-weighted distance along the straight line from the higher charge's minimum (x = 0) to the lower's (x = 1). A charge's relaxation energy is its energy at the other's structure above its own minimum. Its phonon energy is from the cell's curvature along Q about that minimum, and its Huang–Rhys factor counts the phonons in its relaxation. A barrier on the curves is the least classical energy at which the two states meet, with the carrier at its band's edge. Tunnelling or a crossing off the line can make a real activation energy far lower, and a repulsive centre's field adds to it. Marcus's is (released − λ)²/4λ, for the mean relaxation energy λ, where the two are within twofold. A capture is inverted if it releases more than the final charge's relaxation energy. Light's energies are vertical ones, between the level and that band's edge. They're given where they lie in the gap and both charges keep the carrier on the defect, and don't show that it glows. A width is at half height, for a Gaussian. It takes one vibration along the line for all those in the cell, and so is narrower than they would give wherever soft and stiff ones both take part. A cross-section is for direct capture by many phonons alone, into one final structure, and is the coefficient over √(3kT/m), with the density-of-states mass. It leaves out capture through excited or hydrogen-like states, other vibrations, Auger capture and light, so a real one can be far larger. The carrier is taken to be in its band, though many oxides trap holes by themselves. A host's atom between the sites, with an empty site beside it, has sometimes just swung aside by about 1 Å, with its bonds whole. A small v is a vacancy.", "notes_with_values_in_HSE06_unless_they_name_another_method": ["Some of these results are doubtful; see the notes after them."], "band_gap_eV": {"HSE06": 5.3, "DD-r²SCAN": 5.59, "HISS": 6.02, "r²SCAN": 4.36}, "level_above_valence_band_eV": {"HSE06": 0.05, "DD-r²SCAN": 0.05, "HISS": 0.23, "r²SCAN": -0.42}, "distance_between_the_minima_u½Å": {"HSE06": 2.31, "DD-r²SCAN": 2.26, "HISS": 2.29, "r²SCAN": 2.26}, "longest_move_of_an_atom_Å": {"HSE06": 0.33, "DD-r²SCAN": 0.33, "HISS": 0.34, "r²SCAN": 0.33}, "states": [{"charge": 2, "net_spin_μB": 0, "structure_in_HSE06": "One O lies 0.36 Å from a 4-fold site of C, with 3 C at 1.61 Å and 1 Sn at 1.93 Å. One Sn lies on a 4-fold site of C, with 6 C at 1.87 to 2.56 Å and 1 O at 1.93 Å. Those two atoms are 1.93 Å apart.", "relaxation_energy_eV": {"HSE06": 0.45, "DD-r²SCAN": 0.44, "HISS": 0.56, "r²SCAN": 0.29}, "phonon_energy_meV": {"HSE06": 38, "DD-r²SCAN": 38, "HISS": 42, "r²SCAN": 33}, "Huang_Rhys_factor": {"HSE06": 12.0, "DD-r²SCAN": 12.0, "HISS": 13.0, "r²SCAN": 8.9}}, {"charge": 1, "net_spin_μB": 1, "structure_in_HSE06": "One O lies 0.51 Å from a 4-fold site of C, with 2 C at 1.45 Å and 1 Sn at 1.88 Å. One Sn lies on a 4-fold site of C, with 1 O at 1.88 Å and 5 C at 1.88 to 2.58 Å. Those two atoms are 1.88 Å apart.", "relaxation_energy_eV": {"HSE06": 1.21, "DD-r²SCAN": 1.26, "HISS": 1.63, "r²SCAN": 0.97}, "phonon_energy_meV": {"HSE06": 55, "DD-r²SCAN": 56, "HISS": 59, "r²SCAN": 53}, "Huang_Rhys_factor": {"HSE06": 22.0, "DD-r²SCAN": 22.0, "HISS": 27.0, "r²SCAN": 18.0}}], "electron_capture": {"reaction": "O_C–Sn_C(+2) + e⁻ → O_C–Sn_C(+1)", "centre": "attractive", "energy_released_eV": {"HSE06": 5.24, "DD-r²SCAN": 5.54, "HISS": 5.79, "r²SCAN": 4.78}, "barrier_rests_on_an_extended_curve_in": "r²SCAN", "barrier_on_the_curves_eV": {"HSE06": "not found, as the level stops moving", "DD-r²SCAN": "not found, as the level stops moving", "HISS": "not found, as the level stops moving", "r²SCAN": "over 2.5"}, "emitted_light_eV": {"HSE06": 4.04, "DD-r²SCAN": 4.28, "HISS": 4.16, "r²SCAN": 3.82}, "doubts_on_the_cross_section": "An attractive centre often captures much faster through its hydrogen-like states.", "direct_multiphonon_cross_section_at_300_K_cm²": {"r²SCAN": "under 1e-24"}, "in_HSE06": {"coupling_eV_per_u½Å": 0.048, "coupling_taken_at": "O_C–Sn_C(+1)", "Sommerfeld_factor_at_300_K": 34.0}}, "hole_capture": {"reaction": "O_C–Sn_C(+1) + h⁺ → O_C–Sn_C(+2)", "centre": "repulsive", "energy_released_eV": {"HSE06": 0.05, "DD-r²SCAN": 0.05, "HISS": 0.23, "r²SCAN": -0.42}, "absorbed_light_that_frees_the_carrier_eV": {"HSE06": 1.26, "DD-r²SCAN": 1.31, "HISS": 1.86, "r²SCAN": 0.54}, "direct_multiphonon_cross_section_at_300_K_cm²": {"HSE06": 3.1e-20, "DD-r²SCAN": 2.9e-20, "HISS": 2.3e-19, "r²SCAN": "under 1e-24"}, "its_range_among_the_hybrids_in_decades": 0.9, "in_HSE06": {"coupling_eV_per_u½Å": 0.15, "coupling_taken_at": "O_C–Sn_C(+1)", "Sommerfeld_factor_at_300_K": 0.00097, "coefficient_at_300_K_cm³_per_s": 4.6e-13, "cross_section_cm²": {"150 K": 3.9e-23, "450 K": 5.2e-19}, "its_activation_energy_near_300_K_eV": 0.21}}, "agreement_between_methods": {"the_level_lies": {"in the gap's lower half": "HSE06, DD-r²SCAN and HISS", "outside the gap": "r²SCAN"}, "the_electron's_capture_is": {"inverted": "HSE06, DD-r²SCAN, HISS and r²SCAN"}, "the_hole's_capture_is": {"not inverted": "HSE06, DD-r²SCAN, HISS and r²SCAN"}, "range_of_λ_among_the_hybrids_as_percent_of_its_mean": 29}, "atoms_in_HSE06": {"orbital_that_takes_the_carrier": "By Löwdin's projections at x = 0.5 and one k-point, which can make like atoms differ, it has 52% on C1 (mostly p) and 13% on O1 (mostly s), and 6% on the half of the atoms that is furthest from the defect.", "bonds_and_near_distances_that_change_most_Å_from_+2_to_+1": ["C1–O1 1.605 → 2.085", "C3–O1 1.606 → 1.447", "C2–O1 1.606 → 1.447", "C7–Sn1 2.564 → 2.686", "C9–Sn1 2.564 → 2.638", "C8–Sn1 2.564 → 2.638"], "columns": "atom | place at x = 0, in Å from the defect's middle | move to x = 1, in Å | moments at x = 0 and 1, in μB", "nearest_atoms": ["O1 | 0.56 -0.56 0.56 | -0.12 -0.29 -0.12 | 0.00 0.09", "Sn1 | -0.56 0.56 -0.56 | 0.10 -0.01 0.10 | 0.00 0.04", "C1 | 1.34 0.60 1.34 | 0.03 0.16 0.03 | 0.00 0.49", "C2 | -0.60 -1.34 1.34 | 0.01 -0.07 -0.06 | 0.00 0.01", "C3 | 1.34 -1.34 -0.60 | -0.06 -0.07 0.01 | 0.00 0.01", "C4 | -1.61 -0.57 -1.61 | 0.03 0.04 0.03 | 0.00 0.00", "C5 | -1.61 1.61 0.57 | 0.00 0.01 -0.01 | 0.00 0.01", "C6 | 0.57 1.61 -1.61 | -0.01 0.01 0.00 | 0.00 0.01", "C7 | -2.37 0.51 -2.37 | 0.01 0.00 0.01 | 0.00 0.00", "C8 | -0.51 2.37 -2.37 | 0.00 0.00 0.01 | 0.00 0.00", "C9 | -2.37 2.37 -0.51 | 0.01 0.00 0.00 | 0.00 0.00"]}, "curves_in_HSE06": {"columns": "x | Q in u½Å | the cell's energy in eV above its own minimum, of O_C–Sn_C(+2) | of O_C–Sn_C(+1). Brackets mark a point that the curve leaves out, as one charge's electrons are changing their state there or before it, and a dash one that wasn't obtained.", "points": ["-0.95 | -2.19 | 2.683 | (3.454)", "-0.78 | -1.79 | 1.462 | (2.350)", "-0.57 | -1.33 | 0.619 | (1.644)", "-0.48 | -1.11 | 0.384 | (1.468)", "0.00 | 0.00 | 0.000 | (1.205)", "0.25 | 0.58 | 0.043 | 0.924", "0.50 | 1.16 | 0.137 | 0.464", "0.75 | 1.73 | 0.266 | 0.120", "1.00 | 2.31 | 0.449 | 0.000", "1.27 | 2.94 | 0.761 | 0.141", "1.56 | 3.61 | 1.291 | 0.595", "1.86 | 4.31 | 2.110 | 1.392", "2.19 | 5.06 | 3.307 | 2.588"]}, "host_crystal": {"primitive_cell_Å": ["0.0000 1.7799 -1.7799", "-1.7799 -1.7799 0.0000", "0.0000 1.7799 1.7799"], "supercell_matrix": [[-3, 0, 3], [-3, 0, -3], [-3, -6, -3]], "nearest_image_Å": 10.7, "means_over_directions_in_r²SCAN": {"optical_permittivity": 5.78, "static_permittivity": 5.78}, "masses_of_one_band_and_valley_in_HSE06": {"electron": {"density_of_states": 0.48, "harmonic_mean": 0.37}, "hole": {"density_of_states": 0.61, "harmonic_mean": 0.33}}}, "notes_on_the_results": {"notes_with_values_in_HSE06_unless_they_name_another_method": ["In HSE06, DD-r²SCAN and HISS the level stops moving along the line before it reaches the conduction band. An excited state, which an extended curve may follow, or other motions could still take it there, so this doesn't show that electrons are captured slowly.", "In HSE06, DD-r²SCAN and HISS the carrier changes its orbital on the defect between the minima. The curves keep to one orbital, so barriers beyond that change are less sure.", "In r²SCAN the level lies outside the gap, so one of the two charges would give up its carrier to a band.", "In r²SCAN the curves leave out one or more points at or between the minima, from where the energy or slope breaks from their trend, so barriers beyond that are less sure."]}, "run_times": ["HSE06 relaxation and search for lower electronic states in our DFT code, 3 runs (216 atoms): 28 to 34 s each on one H100.", "HSE06 in our DFT code: both charges' relaxations, the points of both curves, and the searches for lower electronic states (216 atoms): 267 s on one H100.", "HSE06 relaxation of the perfect supercell, and band edges in the primitive cell, in our DFT code (216 atoms): 13 s on one H100.", "HSE06 electron–phonon couplings with the band edges in our DFT code (216 atoms): 165 s on one H100.", "DD-r²SCAN in our DFT code: both charges' relaxations, the points of both curves, and the searches for lower electronic states (216 atoms): 299 s on one H100.", "DD-r²SCAN relaxation of the perfect supercell, and band edges in the primitive cell, in our DFT code (216 atoms): 15 s on one H100.", "HISS in our DFT code: both charges' relaxations, the points of both curves, and the searches for lower electronic states (216 atoms): 292 s on one H100.", "HISS relaxation of the perfect supercell, and band edges in the primitive cell, in our DFT code (216 atoms): 24 s on one H100.", "r²SCAN in our DFT code: both charges' relaxations, the points of both curves, and the searches for lower electronic states (216 atoms): 1,449 s on 32 vCPUs (Intel Xeon 6975P-C).", "r²SCAN relaxation of the perfect supercell, and band edges in the primitive cell, in our DFT code (216 atoms): 38 s on 32 vCPUs (Intel Xeon)."]}